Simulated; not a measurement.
{"step": "CO* → C* + O*", "face": "ScSi(010)", "about": "Part of a network of reactions for the thermal atomic layer deposition of ScSi on itself. The slab was cut from the crystal at rev-vdW-DF2's lattice (a = 3.975, b = 9.870, c = 3.658 Å), and is 7.6 Å thick, with its lowest 50% of atoms held and Sc and Si outermost. In rev-vdW-DF2 it had the lowest surface energy of 26 endings of 9 low-index faces that aren't polar, each in its smallest cell, at chemical potentials midway between those of the film's equilibria with its two neighbouring solids. In rev-vdW-DF2's tests of this slab with Cl, CO and an adatom, a finer k-mesh than the energies' moved an energy of adsorption by up to 0.01 eV (0.6%), a wider cell (where the site was the same) by 0.007 eV (0.3%), and more held layers by 0.02 eV (1.1%), where the percentages are of those energies' mean size. Its low work function can bring the program's warning of density in the vacuum, but 7.5 Å more vacuum moved the energies of HN(CH₃)₂, CH₃ and Br by at most 0.001 eV (0.1% of their binding).", "method": "Plane-wave PAW DFT in our DFT code. rev-vdW-DF2 made the structures and vibrations, from starts that learned potentials proposed, and r²SCAN+rVV10, optB88-vdW and RPBE are single points on those structures. optB88-vdW is close kin to rev-vdW-DF2, so their agreement shows little, and RPBE has no dispersion, so it binds large fragments too weakly. A star marks what is adsorbed. Each fragment is alone in its cell on a clean face, where a film that grows is crowded and rough. Energies are electronic, with no zero-point energy unless they say so. The slab is Sc32Si32, with its lowest 32 atoms held, in a cell of 1.16 nm² by 22.5 Å, with a dipole correction. Its k-mesh is 2×2 shifted for structures and 3×3 for energies, which are extrapolated from a Gaussian smearing of 0.2 eV. Each energy had a search for lower electronic states. rev-vdW-DF2's also tested for a magnet, and the other methods have spin only where it found one. Wavenumbers are with the slab held still, so by the reduced mass the stretch of a bond to one of its atoms is too low, by up to about half where that atom is much the lighter. Reactants and products are each at their lowest found, and apart, from runs that aren't among those timed here. Free molecules and solids were relaxed in rev-vdW-DF2 too, in cells and meshes of their own, and each method has one cutoff for them and the slab. Atoms count as bonded within 1.22 times the sum of their covalent radii plus 0.1 Å, and hollows of different stacking aren't told apart.", "search": "The learned potential PET-MAD began 18 scans and 40 guesses with the bonds half made, and refined the lowest, which it also tried at 24 other places. Another learned potential climbed from 32 copies of the lowest tops. DFT tried 2 of the lowest paths, and a lower one may exist. Moves between sites and conformers are taken to be faster than the step. One calculator jumped between all these structures, which is the likely cause of any warning on its trajectory's energy.", "known_errors": ["Against 15 barriers of small molecules on Ru, Rh, Ir and NiAl, derived from measurements (three are those of functionals that match molecular beams, one of them RPBE), the mean absolute error was 0.41 eV (46% of the mean size) in rev-vdW-DF2, 0.50 (55%) in r²SCAN+rVV10, 0.35 (39%) in optB88-vdW and 0.16 (18%) in RPBE. On average rev-vdW-DF2 put the 7 from the gas 0.56 eV (77%) too low, the 5 splittings on the surface 0.29 eV (31%) too low and the 3 recombinations 0.28 eV (22%) too high. In rev-vdW-DF2, 29 differences between them of over 0.2 eV (0.87 on average) were 58% off, and 86% had the right sign. So rev-vdW-DF2 missed our pass mark (0.2 eV and 25%, with differences under 50% off and 85% right in sign). RPBE met it. Trends between faces are barely tested. No measured case had a halogen, a precursor or a large ligand, or was on Mo or a silicide.", "A random 162 steps were searched again on PET-MAD alone, about three times as hard and from another seed. In rev-vdW-DF2 its top was over 0.1 eV lower (about 14% of a typical barrier) in 24, and that much higher in 11. Only 10 of the lower ones were converged saddles that lead to the products, and those were at most 0.5 eV lower.", "As a test of the program alone, VASP made r²SCAN+rVV10 single points on the same structures for 1099 steps of smaller fragments without spin. Its barriers differed from our DFT code's by a mean 0.004 eV (0.6% of their mean size), and by at most 0.03."], "outcome": "The top is a saddle that was converged on DFT's forces, with a negative curvature along its mode. DFT relaxations from its two sides gave the structures before and after it. Those could stop at 0.05 eV/Å, so either may be a shelf and no true minimum.", "top_above_the_reactants_eV": {"rev-vdW-DF2": 0.64, "r²SCAN+rVV10": 0.65, "optB88-vdW": 0.56, "RPBE": 0.77, "range": "0.21 eV, 32% of their mean size (0.09 eV without RPBE)"}, "top_above_the_free_molecule_eV": {"rev-vdW-DF2": -1.03, "r²SCAN+rVV10": -1.09, "optB88-vdW": -1.13, "RPBE": -0.39, "range": "0.74 eV, 81% of their mean size (0.10 eV without RPBE)", "signs": "agree"}, "reaction_energy_eV": {"rev-vdW-DF2": -0.41, "r²SCAN+rVV10": -0.43, "optB88-vdW": -0.49, "RPBE": -0.2, "range": "0.29 eV, 76% of their mean size (0.08 eV without RPBE)", "signs": "agree"}, "rates": {"about": "By transition-state theory, at kT/h over the highest in free energy of the top and the two sides, with no tunnelling, diffusion or count of equivalent paths. Where two fragments meet, a constant is per site, and is to be multiplied by both coverages. The adsorbate's atoms vibrate harmonically on a rigid slab, with imaginary modes and those under 50 cm⁻¹ raised to that, which understates the entropy of what is loosely bound.", "°C": [200, 300, 400], "forward": {"rev-vdW-DF2_zero_point_change_to_the_top_eV": -0.05, "rev-vdW-DF2_prefactor_over_the_top_at_300_°C_per_s": "2.3e+12", "log10_rate_constant_per_s": {"rev-vdW-DF2": [6.0, 7.2, 8.0], "r²SCAN+rVV10": [6.0, 7.1, 7.9], "optB88-vdW": [7.0, 7.9, 8.6], "RPBE": [4.7, 6.0, 7.0], "range": [2.3, 1.9, 1.6], "range_without_RPBE": [1.0, 0.8, 0.7]}}, "backward": {"rev-vdW-DF2_zero_point_change_to_the_top_eV": -0.04, "rev-vdW-DF2_prefactor_over_the_top_at_300_°C_per_s": "6.6e+12", "log10_rate_constant_per_s": {"rev-vdW-DF2": [1.9, 3.9, 5.2], "r²SCAN+rVV10": [1.7, 3.7, 5.0], "optB88-vdW": [2.0, 3.9, 5.3], "RPBE": [2.8, 4.6, 5.9], "range": [1.1, 0.9, 0.9], "range_without_RPBE": [0.3, 0.2, 0.3]}}, "from_the_gas": {"about": "Of an ideal gas that is trapped at every collision, and then either leaves or takes this step, on 15 sites a nm².", "collisions_per_site_and_s_at_10_Pa": [15000.0, 14000.0, 13000.0], "log10_chance_per_collision": {"rev-vdW-DF2": [0.0, 0.0, 0.0], "r²SCAN+rVV10": [0.0, 0.0, 0.0], "optB88-vdW": [0.0, 0.0, 0.0], "RPBE": [-0.2, -0.5, -0.9], "range": [0.2, 0.5, 0.9], "range_without_RPBE": [0.0, 0.0, 0.0]}}}, "in_rev-vdW-DF2": {"apart": {"CO*": "C to 2 Sc; O to 1 Sc", "C*": "C to 3 Sc and 2 Si", "O*": "O to 2 Sc"}, "along_the_path": {"before": {"eV_against_the_top_on_the_structures_mesh": -0.48, "parting_C1–O2_Å": 1.44, "bonded": "C to 4 Sc and 1 Si; O to 2 Sc"}, "top": {"eV_against_the_top_on_the_structures_mesh": 0.0, "parting_C1–O2_Å": 1.99, "bonded": "C to 4 Sc and 1 Si; O to 2 Sc"}, "after": {"eV_against_the_top_on_the_structures_mesh": -0.67, "parting_C1–O2_Å": 3.17, "bonded": "C to 2 Sc and 1 Si; O to 2 Sc"}}, "at_the_top": {"bonds_to_the_slab_Å": {"C1–Si(s)": [1.83], "C1–Sc(s)": [2.32, 2.32, 2.71, 2.71], "O2–Sc(s)": [1.99, 1.99]}, "bader_charge_e": -2.65, "bader_charges_e": {"C1": -1.59, "O2": -1.06}, "work_function_eV": {"clean": 2.93, "with_it": 3.4}, "d_band_centre_of_the_bonded_atoms_when_clean_eV": 1.38, "largest_move_of_a_slab_atom_Å": 0.53, "wavenumbers_cm-1": "409i 249 342 408 459 630", "structure_Å": "C1 0.00 0.00 0.84; O2 1.37 -1.26 1.54; Si(s) 0.29 -0.27 -0.95; Sc(s) 0.56 -2.60 0.30; Sc(s) 0.11 2.21 0.12; Sc(s) -2.19 -0.29 0.12; Sc(s) 2.64 -0.34 0.30"}}, "notes": ["No barrier was sought between the gas and its adsorbed state."], "run_times": ["a search for a fragment's poses with the learned potential PET-MAD (66 atoms): 162 s on 16 vCPUs (Intel Xeon).", "a search for a step's saddles with the learned potential PET-MAD (66 atoms): 646 s on 16 vCPUs (AMD EPYC).", "rev-vdW-DF2 search for a saddle and its ends in our DFT code, with the learned potential PET-MAD choosing the steps (66 atoms): 666 s on 16 vCPUs (Intel Xeon).", "rev-vdW-DF2 relaxation of a slab in our DFT code (64 atoms): 66 s on 16 vCPUs (Intel Xeon).", "rev-vdW-DF2 single point on a slab in our DFT code, with a search for lower electronic states, 3 runs (64 to 66 atoms): 38 to 242 s each on 16 vCPUs (AMD EPYC, Intel Xeon).", "r²SCAN+rVV10 single point on a slab in our DFT code, with a search for lower electronic states, 2 runs (64 to 66 atoms): 89 to 267 s each on 16 vCPUs (AMD EPYC, Intel Xeon).", "optB88-vdW single point on a slab in our DFT code, with a search for lower electronic states, 2 runs (64 to 66 atoms): 47 to 265 s each on 16 vCPUs (AMD EPYC, Intel Xeon).", "RPBE single point on a slab in our DFT code, with a search for lower electronic states, 2 runs (64 to 66 atoms): 45 to 60 s each on 16 vCPUs (AMD EPYC, Intel Xeon).", "searches for saddles and their ends with a learned potential, and not DFT (66 atoms): 29 s on one shared H100.", "rev-vdW-DF2 force constants of an adsorbate by finite differences in our DFT code (66 atoms): 321 s on 16 vCPUs (Intel Xeon)."]}